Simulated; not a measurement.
{"formula": "BaZn4Sn12", "space_group": "Im-3", "property": "relaxed structure and formation energy", "method": {"name": "r²SCAN", "program": "dft", "known_error": "On alloys and other crystals with few anions or none in our tests, it missed measured formation enthalpies by 0.05 eV per atom and volumes by 1.5% on average. Its competing phases and elements may have used any of our builds. Put on one zero, their energies agreed within 0.13 meV per atom in nine of ten, but about one magnetic run in fifty ended in another state."}, "notes": ["A learned potential took the relaxation's first steps, and DFT finished it. No distortion of lower symmetry was looked for, except any that an order of spins or orbitals brings, so the crystal may be unstable against one.", "The values with spin–orbit coupling rest on a further run, with no atom moved. All the others leave it out.", "The hull is built from a list of measured and predicted phases of these elements, in the same method. Most of those were relaxed by a learned potential and then loosely by DFT, which in a few left the potential's cell as it was.", "The states at the Fermi level are averaged over about 0.1 eV.", "The formation energy is relative to bcc Ba, hcp Zn and grey Sn.", "Our list of phases has no other structure of this formula, so none was compared.", "r²SCAN puts grey tin, the reference for Sn, about 0.1 eV per atom too far below white tin, the metal (against the real difference in Mehl et al., arXiv:2010.07168). So a metal's formation energy can be about 0.1 eV too high for each Sn atom, as our fit to measured intermetallics also finds, with a wide scatter. That changes its energy above the hull only where elemental Sn is a competing phase."], "values": {"formation_energy_eV_per_atom": -0.009, "energy_above_hull_meV_per_atom": 135, "cohesive_energy_eV_per_atom": 2.78, "band_gap_eV": 0.0, "states_at_fermi_level_per_eV_per_atom": 0.41, "unenhanced_sommerfeld_coefficient_mJ_per_K2_per_mol_of_atoms": 0.96, "density_g_per_cm3": 6.73, "volume_Å3_per_atom": 26.46, "magnetic_order": "none", "formation_energy_with_spin_orbit_eV_per_atom": -0.009, "band_gap_with_spin_orbit_eV": 0.0, "states_at_fermi_level_with_spin_orbit_per_eV_per_atom": 0.4, "dimensions_of_bonding": 3, "is_polar": false, "nearest_neighbours_Å": {"Zn–Sn": 2.75, "Ba–Sn": 3.71}, "neighbours": {"Ba": "12 Sn at 3.71 Å", "Zn": "6 Sn at 2.75 Å [octahedron, angles 82 to 98°]", "Sn": "2 Zn at 2.75 Å, 2 Sn at 2.88 and 3.04 Å and 1 Ba at 3.71 Å [4 more Sn at 3.61 Å]"}, "lowest_mixture_of_other_formulas": [{"formula": "Sn", "share_of_atoms": 0.61}, {"formula": "BaZn2Sn2", "space_group": "P4/nmm", "share_of_atoms": 0.241, "formation_energy_eV_per_atom": -0.467, "structure_is_from": "the Materials Project"}, {"formula": "BaZn13", "space_group": "Fm-3c", "share_of_atoms": 0.15, "formation_energy_eV_per_atom": -0.216, "structure_is_from": "the Materials Project"}], "energy_above_that_mixture_meV_per_atom": 135}, "structure": {"cell": {"a": 9.654}, "sites": [["Ba", "2a", 0, 0, 0], ["Zn", "8c", 0.25, 0.25, 0.25], ["Sn", "24g", 0, 0.1572, 0.3508]], "relaxed_in": "r²SCAN", "before_relaxation": {"source": "a calculated one from the Alexandria database", "space_group": "Im-3", "cell": {"a": 9.742}, "sites": [["Ba", "2a", 0, 0, 0], ["Zn", "8c", 0.25, 0.25, 0.25], ["Sn", "24g", 0, 0.1579, 0.3507]]}}, "notes_on_the_results": {"notes": ["No moments survive from a start with parallel spins."]}, "run_times": {"relaxation_and_ground_state": ["The learned potential PET-MAD, first guess at the structure, which DFT may not use (17 atoms): 13 s on 4 vCPUs (AMD EPYC).", "r²SCAN single point, 3 runs (17 atoms): from 9 s (5×5×5 k-mesh, light settings) to 20 s (6×6×6 k-mesh) on 4 vCPUs (Intel Xeon), summing to 47 s.", "r²SCAN single point (17 atoms, 5×5×5 k-mesh, spin-polarised, light settings): 11 s on 16 vCPUs (Intel Xeon).", "r²SCAN relaxation (17 atoms, 5×5×5 k-mesh, 5 steps): 10 s on 16 vCPUs (Intel Xeon).", "r²SCAN single point with band energies (17 atoms, 5×5×5 k-mesh, bands at 35 k-points): 17 s on 16 vCPUs (Intel Xeon).", "r²SCAN single point with density of states (17 atoms, 4×4×4 k-mesh, 8×8×8 k-mesh for the density of states): 17 s on 16 vCPUs (Intel Xeon).", "r²SCAN+SOC single point with density of states (17 atoms, 4×4×4 k-mesh, 8×8×8 k-mesh for the density of states): 49 s on 16 vCPUs (Intel Xeon).", "Together these used 32 vCPU-minutes."]}}